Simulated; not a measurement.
{"formula": "HgTeCl", "space_group": "C2/m", "property": "spin–orbit splittings at the band edges", "method": {"name": "r²SCAN with spin–orbit coupling", "program": "dft", "known_error": "In our tests on 11 semiconductors with no atom heavier than tellurium, r²SCAN's split-off energies were typically 5% under the measured ones (in Carrier and Wei, arXiv:cond-mat/0403409), while its gaps are usually too narrow, and its spin splittings have had only one test against measurement (Sakano et al., arXiv:1205.3005)."}, "notes": ["The bands, and so the gap, were made self-consistent with spin–orbit coupling, with no atom moved.", "The crystal has an inversion, which with time reversal keeps every level twofold, so no band's spins are split.", "Coordinates of k are in the reciprocal axes of the conventional cell."], "caution": "The crystal's structure or ground state is in some doubt; see the notes after the results.", "values": {"r²SCAN_gap_without_the_coupling_eV": 0.84, "r²SCAN_gap_with_the_coupling_eV": 0.84, "valence_top_at": "zone-boundary point k = (1, 0, −0.5)", "conduction_bottom_at": "near k = (0.58, 0, 0.17)", "valence_spin_splitting_meV": 0, "valence_spin_splitting_coefficient_α_eV_Å": 0, "conduction_spin_splitting_meV": 0, "conduction_spin_splitting_coefficient_α_eV_Å": 0}, "structure": {"cell": {"a": 11.507, "b": 4.602, "c": 7.063, "beta": 95.31}, "sites": [["Hg", "4i", 0.0946, 0, 0.2868], ["Te", "4i", 0.3842, 0, 0.9228], ["Cl", "4i", 0.1415, 0, 0.6461]], "relaxed_in": "r²SCAN+rVV10", "starting_structure": "a calculated one from the Alexandria database"}, "ground_state": {"method": "r²SCAN+rVV10", "program": "dft", "energy_above_hull_meV_per_atom": 48, "magnetic_order": "none"}, "notes_on_the_results": {"notes": ["Without the coupling, neither edge is a threefold level that lies clear of the other bands, so no split-off energy is given.", "The remaining notes are on the crystal's structure and ground state.", "The crystal's relaxation began in space group P-1 with 6 atoms in the primitive cell, and ended within 0.03 Å of the higher symmetry of space group C2/m.", "At its size, the gap in r²SCAN+rVV10 is typically 20 to 40% too narrow, by our tests, and can be under half the real one."]}, "run_times": {"this_property": ["r²SCAN single point, 2 runs (6 atoms): 8 s (60 k-points) and 18 s (240 k-points) on 4 vCPUs.", "r²SCAN single point with band energies (6 atoms, 140 k-points, bands at 326 k-points): 6 s on 16 vCPUs (AMD EPYC).", "r²SCAN single point with band energies, 3 runs (6 atoms, 140 k-points): from 18 s (bands at 45 k-points) to 19 s (bands at 75 k-points) on 4 vCPUs (Intel Xeon), summing to 56 s.", "r²SCAN+SOC single point with band energies (6 atoms, 80 k-points, with a search for the band edges over many further k-points): 7 s on 16 vCPUs (AMD EPYC).", "Together these used 8.9 vCPU-minutes."]}}